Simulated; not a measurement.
{"formula": "YbCu4Ga8", "space_group": "I4/mmm", "property": "Bader charges", "method": {"name": "r²SCAN, with Bader's analysis of the density", "program": "our DFT code", "known_error": "In our tests on over 100 crystals, our DFT code's and VASP's mean charges of an element differed by 0.01 e in the median, and by about 0.3 e at most, in perchlorates, where our DFT code's match a calculation with all the electrons."}, "notes": ["A Bader charge is not an oxidation state: in a salt it's usually smaller, and in an alloy it also counts how the atoms share the space.", "Our own script averages the atoms' charges, and gives any maximum of the density on a bond between two like atoms of a non-metal or metalloid to those atoms.", "Electrons between the atoms, as in an electride, count as an atom's unless the density has a maximum there.", "The values leave out spin–orbit coupling.", "The remaining notes are on the crystal's structure and ground state.", "r²SCAN binds trivalent Yb too weakly, by about 0.6 eV for each Yb atom beyond its usual error, and divalent YbCl₂ by 0.4, in our tests against measurement. It also puts Yb's filled 4f levels too high, which narrows the gap of a compound of divalent Yb or closes it."], "caution": "The crystal's structure or ground state is in some doubt; see the notes after the results.", "structure": {"cell": {"a": 8.727, "c": 5.172}, "sites": [["Yb", "2a", 0, 0, 0], ["Cu", "8f", 0.25, 0.25, 0.25], ["Ga", "8i", 0.3454, 0, 0], ["Ga", "8j", 0.2823, 0.5, 0]], "relaxed_in": "r²SCAN", "starting_structure": "a calculated one from the Materials Project"}, "values": {"mean_charges_e": {"Yb": 1.35, "Cu": -0.23, "Ga": -0.05}, "mean_basin_volumes_Å3": {"Yb": 15.8, "Cu": 13.4, "Ga": 16.0}}, "ground_state": {"method": "r²SCAN", "program": "our DFT code", "energy_above_hull_meV_per_atom": 40, "magnetic_order": "none"}, "notes_on_the_results": {"notes": ["The remaining notes are on the crystal's structure and ground state.", "Learned potentials relaxed some other structures of this formula and put them higher, and DFT didn't calculate them, so one may still be lower.", "Spin–orbit coupling takes the ground state's density of states at the Fermi level from 0.28 to 0.34 per eV per atom."]}, "run_times": {"this_property": ["Our DFT code, r²SCAN single point with Bader charges (13 atoms, 500 k-points): 73 s on 4 vCPUs (AMD EPYC)."]}}